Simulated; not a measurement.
{"material": "amorphous Nb₂O₅ on monolayer MoS₂", "family": "amorphous insulators on monolayer channels", "design": {"channel": "MoS2", "host": "Nb", "guest": null, "share": 0.3, "nitrogen": 0}, "what": "band alignment of amorphous Nb₂O₅ and monolayer MoS₂, as the mean of 16 stacks", "method": "A stack is periodic, with one perfect trigonal prismatic sheet of 12 formula units between the two faces of a film of the insulator. The film was melted and quenched alone by the learned potential PET-MAD, with every mass set to 25 u, and four hydrogens on each face, which extra anions balance (two H₂O in an oxide). Restraints kept it within 21 Å, the anions apart, and each hydrogen on an anion near its face. That potential, with D3's dispersion, laid the sheet on the film and set the stack's height. Then r²SCAN+rVV10 relaxed its atoms for up to about eight steps at Γ, and r²SCAN at one other k-point lined up the sheet and the film's middle by the potentials at their atoms. The insulator's edges are medians over 6 cells of the glass alone, which PET-MAD quenched and r²SCAN relaxed. They are from PBE0 with 1/ε∞ of exact exchange, in one snapshot of PET-MAD's zero-point and 300 K vibrations. The sheet is cut from the 2H crystal, as r²SCAN+rVV10 relaxes that. Its edges are the free sheet's in HSE06, each moved as spin–orbit coupling moves r²SCAN's. The code is our DFT code, but for the crystal, the spin–orbit shifts and the glass's ε∞, which are VASP's. VASP is version 6.6.1, in our patched build r9 for the channel, and our patched build r10 for the permittivity. Stacks and cells of the glass are tested by their structures, with limits of our own, and those that fail are left out of the means. A stack fails if its film flew apart in the melt, if its film is polarised, if it holds a molecule of N₂, or if it partly crystallised. A cell of the glass fails for either of the last two reasons, and also counts as partly crystallised if neighbouring cations' bond-order vectors q₆ overlap by over 0.5 on average. One with a bond between two anions is also run in r²SCAN on 2×2×2 k-points, and fails unless it has a gap of at least 0.5 eV there. Any that fail several tests are counted under only one. The method's own check against measurements was made without these tests. A film counts as polarised if its ions' formal charges, such as −2 for O, add up to a dipole of over 15 e Å, or if its potential varies by over 1 eV with depth. That potential is r²SCAN's at the atoms, less the bulk glass's, averaged over each of six layers 3 Å deep, and without the part that the two surfaces share in the median of this design's films. In 3 of the 6 cells of the glass that count, the conduction edge passes over a different number of empty levels in the snapshot than at rest, so its shift with the vibrations is partly a change of level. PET-MAD gives forces in two ways, as the gradient of its energy and by a quicker direct prediction, which needn't agree with it. The glass alone was quenched with the gradient. The stacks, and the glasses in the method's own check against measurements, were quenched with the direct forces. The optical permittivity is from r²SCAN in VASP.", "check_against_measurements": {"summary": "This method failed its check, against 20 barriers for holes by photoemission on MoS₂ and WS₂ of one or more layers. A change of insulator was 1.31 eV off (root mean square), where 0.5 was allowed and predicting no change gives 1.28. The values were 1.0 eV off, and the worst, one each of TiO₂ and ZnO, 2.5 eV. Three changes of channel on silica were 0.95 eV off, against 0.57. Six conduction edges by internal photoemission were from 0.4 eV too low to 1.4 eV too high. These figures are from before hydrogen was tethered to the anions in the melt. The channel's gap, which the barrier for electrons subtracts, is unchecked, as are the density, the permittivity and the bonds.", "properties": {}}, "caveats": ["A stack has a gap if r²SCAN gives it over 0.3 eV at its one k-point. The others are averaged in, and the mean is unsound if they are the majority.", "By our own rule, a cell is partly crystallised if its cations' strongest Bragg peak is over half a perfect crystal's. Glassy ones have 0.15 to 0.4 of it, and some lie between.", "The hybrid's gaps of these glasses can miss those of real films by about 2 eV either way. Silica's is 9.9 eV against a measured 8.9 (Afanas'ev and Stesmans, 2000).", "The quick quench leaves defects in some films, such as molecules of water, or silicon with under four anions."], "caution": "Some of these results are doubtful; see the notes after them.", "percent_of_stacks_with_a_gap": 100.0, "channel_gap_ev": 2.088, "values": {"electron_barrier_ev": 0.282, "hole_barrier_ev": 2.591, "insulator_gap_ev": 4.961, "density_g_cm3": 3.874, "optical_permittivity": 4.144}, "standard_errors_of_sampling": {"electron_barrier_ev": 0.09, "hole_barrier_ev": 0.087, "insulator_gap_ev": 0.078, "density_g_cm3": 0.052, "optical_permittivity": 0.036}, "standard_deviation_between_stacks_ev": 0.305, "with_the_glass_edges_from": {"r2scan": {"electron_barrier_ev": -0.372, "hole_barrier_ev": 1.747}, "hse06": {"electron_barrier_ev": -0.056, "hole_barrier_ev": 2.431}, "dielectric_dependent_pbe0_at_rest": {"electron_barrier_ev": 0.295, "hole_barrier_ev": 2.769}}, "tests_of_the_structures": {"stacks": {"calculated": 16, "passed": 16}, "cells_of_the_glass": {"calculated": 6, "passed": 6}}, "estimate_for_four_sheets": {"how": "No such stack was calculated. Four free sheets' edges are placed by the potentials at their outermost sheet's atoms, in the monolayer's line-up. They are from a 6×6 k-mesh, which can widen the gap by about 0.1 eV.", "electron_barrier_ev": 0.29, "hole_barrier_ev": 3.131, "channel_gap_ev": 1.541}, "definitions": "The barrier for holes is the channel's valence edge less the insulator's, and that for electrons is the insulator's conduction edge less the channel's. By our own rule, the glass's valence edge passes over one filled level for every 20 anions, which in oxides usually puts it 0.2 to 0.7 eV under the highest, and with nitrogen can put it further. Its conduction edge passes over up to as many empty levels that are spread over fewer than ten atoms.", "notes_on_the_results": {"caveats": ["The barriers rest on the dipoles of the film's faces, which the potential and the assumed amount of hydrogen set, and the standard errors leave that out. The potential feels no long-range field, and nothing keeps a film unpolarised. So a stack's barriers are for the film's middle, between faces whose own can differ by up to 1 eV in the stacks that count. An insulator that is grown on a sheet may meet it quite differently, and its screening of the sheet's gap isn't included."]}, "run_times": ["r²SCAN and HSE06 on the channel in our DFT code, 2 runs (3 to 12 atoms): 8 to 30 s each on 16 vCPUs (AMD EPYC, Intel Xeon).", "melt and quench of the film with PET-MAD, 16 runs (124 atoms): 790 to 2,065 s each on 4 vCPUs (AMD EPYC, Intel Xeon).", "relaxation of the sheet on the film with PET-MAD and D3, 16 runs (160 atoms): 297 to 2,039 s each on 4 vCPUs (AMD EPYC, Intel Xeon).", "r²SCAN+rVV10 relaxation of the stack in our DFT code, 16 runs (160 atoms): 59 to 132 s each on 16 vCPUs (AMD EPYC, Intel Xeon).", "melt, quench and vibrations of the glass with PET-MAD, on its energy's gradient, 6 runs (98 atoms): 4,310 to 4,607 s each on 4 vCPUs (AMD EPYC).", "r²SCAN relaxation of the glass in our DFT code, 6 runs (98 atoms): 197 to 496 s each on 16 vCPUs (AMD EPYC, Intel Xeon).", "levels of the glass in our DFT code, once with HSE06 and twice with dielectric-dependent PBE0, 6 runs (98 atoms): 250 to 551 s each on 16 vCPUs (AMD EPYC, Intel Xeon)."]}